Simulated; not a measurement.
{"formula": "Li3(NH3)12AsSe4", "space_group": "I-43m", "property": "band gap under pressure", "method": {"name": "r²SCAN+rVV10, from cells of slightly less and more volume with the shape and atoms relaxed, at 0 K", "program": "dft", "known_error": "In our tests of r²SCAN on nine mostly stiff crystals without moments, the gap's dE/d ln V was on average 1.0 eV from the measured one and its dE/dP 7 meV per GPa, though a soft crystal's error per GPa can be many times that."}, "notes": ["Its molecules, chains or layers are only weakly bound to one another, so the modulus, and any slope per GPa, is rough.", "The remaining notes are on the crystal's structure and ground state.", "In a crystal of molecules, the gap in r²SCAN+rVV10 was typically 35 to 45% narrower than by G₀W₀ in our tests."], "caution": "Some of these results are doubtful; see the notes after them.", "structure": {"cell": {"a": 10.242}, "sites": [["Li", "6b", 0, 0.5, 0.5], ["As", "2a", 0, 0, 0], ["N", "24g", 0.1203, 0.1203, 0.3867], ["H", "24g", 0.0918, 0.0918, 0.2954], ["H", "48h", 0.1081, 0.2188, 0.3892], ["Se", "8c", 0.3692, 0.3692, 0.3692]], "relaxed_in": "r²SCAN+rVV10", "starting_structure": "a calculated one from the Materials Project"}, "values": {"gap_slope_with_pressure_meV_per_GPa": 114, "gap_slope_with_log_volume_eV": -1.75, "least_direct_gap_slope_with_log_volume_eV": -1.71, "hydrostatic_bulk_modulus_GPa": 15.3}, "ground_state": {"method": "r²SCAN+rVV10", "program": "dft", "energy_above_hull_meV_per_atom": 0, "band_gap_eV": 2.33, "magnetic_order": "none"}, "notes_on_the_results": {"notes": ["With 2% less and more volume (steps of 0.02 in ln V), and the shape and atoms relaxed, the pressure changes by +0.33 and −0.28 GPa, which is a bulk modulus of 15.3 GPa.", "The r²SCAN+rVV10 gap changes by +35 meV when squeezed and by −35 meV when stretched, so dE/d ln V is −1.75 eV and dE/dP is 114.4 meV per GPa.", "The least direct gap changes by +35 meV when squeezed and by −33 meV when stretched, so its dE/d ln V is −1.71 eV and its dE/dP is 112.2 meV per GPa.", "A small strain leads to a lower energy, so the structure may be unstable, and these results are for it with its symmetry kept."]}, "run_times": {"this_property": ["r²SCAN+rVV10 relaxation in a fixed cell, 3 runs (56 atoms, 5×5×5 k-mesh): from 32 s (4 steps) to 35 s (5 steps) on 16 vCPUs (AMD EPYC), summing to 99 s.", "r²SCAN+rVV10 single point with band energies, 3 runs (56 atoms, 3×3×3 k-mesh, bands at 8 k-points): 7 to 16 s each on 16 vCPUs (AMD EPYC), summing to 35 s.", "Together these used 36 vCPU-minutes."]}}